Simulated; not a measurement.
{"formula": "Cs2CuCl4", "space_group": "Pnma", "property": "sound speeds, the Debye temperature, and rough estimates of the thermal conductivity", "method": {"name": "Christoffel's equation for sound, starting from the crystal as relaxed in PBE", "program": "dft", "in_general": "The elastic constants, from strained cells in the ground state's own method, give the speeds and the Debye temperature. Cahill's model gives the conductivity of a glass, and Slack's formula a rough one for the crystal, with no scattering calculated and the anharmonicity guessed from Poisson's ratio. In our test on 51 measured crystals, with r²SCAN's elastic constants, Slack's was typically off by a factor of 2.6, either way. The ground state's own program gives the stresses. Our own scripts fit the elastic constants to them, and apply the published formulas."}, "caution": "Some of these results are doubtful; see the notes after them.", "structure": {"cell": {"a": 10.077, "b": 7.806, "c": 12.525}, "sites": [["Cs", "4c", 0.0133, 0.25, 0.1742], ["Cs", "4c", 0.1347, 0.25, 0.5994], ["Cu", "4c", 0.2294, 0.25, 0.9156], ["Cl", "4c", 0.0096, 0.25, 0.8751], ["Cl", "4c", 0.3466, 0.25, 0.071], ["Cl", "8d", 0.2176, 0.015, 0.3596]], "relaxed_in": "PBE", "starting_structure": "a measured one from the Crystallography Open Database"}, "values": {"longitudinal_sound_speed_of_a_polycrystal_in_km/s": null, "shear_sound_speed_of_a_polycrystal_in_km/s": null, "Debye_mean_of_the_sound_speeds_in_km/s": null, "highest_sound_speed_in_any_direction_in_km/s": null, "lowest_sound_speed_in_any_direction_in_km/s": null, "acoustic_impedance_of_a_polycrystal_in_MRayl": null, "Debye_temperature_from_the_elastic_constants_in_K": null, "least_lattice_thermal_conductivity_at_300_K_by_Cahill's_model_in_W/(m_K)": null, "lattice_thermal_conductivity_at_300_K_by_Slack's_formula_in_W/(m_K)": null}, "notes_on_the_results": {"notes": ["Sound, from the elastic constants by the DFT code's PBE: there are no speeds to give.", "Stiffness: a strain of about 1% moves atoms by up to 0.16 Å, too far for the stresses to be taken as linear in it, so there are no reliable elastic constants. The crystal is very soft along that motion, or unstable. Atoms of the site Cl2 move furthest, one of them roughly along b, under the strain ε₃ = −1%, ε₄ = −1.5% (x along a and y in the plane of a and b).", "A linear fit to the stresses all the same gives, in GPa, C₁₁ = 15.3, C₁₂ = 6.2, C₁₃ = 9.1, C₂₂ = 17.9, C₂₃ = 6.9, C₃₃ = 16.2, C₄₄ = −3.9, C₅₅ = 4.1, C₆₆ = 1.2 (atoms relaxed under strains of about 1%, x along a and y in the plane of a and b, averaged over magnetic domains). By those the crystal would be mechanically unstable. These numbers may be far off, and don't count as results."]}, "run_times": {"this_calculation": ["PBE relaxation in a fixed cell for the elastic constants, 9 runs (56 atoms, 36 k-points, spin-polarised): from 3.0 min (4 steps) to 15 min (7 steps) on 16 vCPUs, summing to 62 min."]}}